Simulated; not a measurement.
{"formula": "RbYSiO4", "space_group": "P2_1/m", "property": "band gap", "method": {"name": "HSE06, without phonons or spin–orbit coupling, but for the values that name the coupling", "program": "dft"}, "structure": {"cell": {"a": 5.554, "b": 5.612, "c": 7.566, "beta": 107.43}, "sites": [["Rb", "2e", 0.1962, 0.25, 0.4318], ["Y", "2e", 0.2803, 0.25, 0.9571], ["Si", "2e", 0.7384, 0.25, 0.8405], ["O", "2e", 0.9188, 0.25, 0.7077], ["O", "2e", 0.9291, 0.25, 0.0523], ["O", "4f", 0.4556, 0.5237, 0.1795]], "relaxed_in": "r²SCAN", "starting_structure": "a calculated one from the Alexandria database"}, "values": {"band_gap_eV": 6.24, "gap_type": "direct", "valence_top_at": "Γ", "conduction_bottom_at": "Γ", "least_direct_gap_eV": 6.24, "band_gap_with_spin_orbit_eV": 6.25}, "ground_state": {"method": "r²SCAN", "program": "dft", "energy_above_hull_meV_per_atom": 29, "band_gap_eV": 5.31, "magnetic_order": "none"}, "notes_on_the_results": {"notes": ["The gap with spin–orbit coupling is HSE06's, plus the 0.01 eV that the coupling adds to the gap in r²SCAN on this structure."], "on_the_method": {"known_error": "In our tests on 19 crystals other than halides to which it gave over 6 eV, HSE06 missed the measured gap, mostly an edge of absorption, by 0.65 eV on average, and was usually too narrow."}}, "run_times": {"this_property": ["HSE06 single point with band energies (14 atoms, 24 k-points, bands at 4 k-points): 8 s on 16 vCPUs (AMD EPYC).", "r²SCAN+SOC single point with band energies (14 atoms, 48 k-points, with a search for the band edges over many further k-points): 7 s on 16 vCPUs (AMD EPYC).", "Together these used 4.0 vCPU-minutes.", "Of these, the runs added for a study of the band edges with spin–orbit coupling (methods run: r²SCAN+SOC) used 1.9 vCPU-minutes.", "A calculation may also rest on runs that weren't added for it."]}}